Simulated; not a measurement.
{"property": "adsorption energy", "adsorbate": "GaMe3", "adsorbate_name": "trimethylgallium", "adsorbate_formula": "C3H9Ga", "surface": "bare β-Mo₂N(001)", "series": ["Adsorption of the compounds MMe3 on bare β-Mo₂N(001), changing the central atom M", "Adsorption of GaMe3 on the bare (100) faces of cubic nitrides and carbides, changing the compound"], "definition": "The energy of the slab with one adsorbate, less those of the relaxed clean slab and the free adsorbate, so that a negative one means binding. It has no zero-point, thermal or spin–orbit term.", "method": "Plane-wave PAW DFT, with a dipole correction and Gaussian smearing of 0.2 eV, extrapolated to none. r²SCAN+rVV10 relaxed the slabs at a cutoff of 570 eV with a shifted 2×2 mesh, and their energies are single points with a Γ-centred 3×3 mesh. rev-vdW-DF2 and vdW-DF2 each relaxed the lowest structure and its references again, with no search of its own (so a looser form may be lower in it) and with the slab scaled to its own lattice, at 510 eV (570 for vdW-DF2). The free adsorbate is in a box, at Γ with 0.01 eV of smearing, relaxed from a conformer that the learned potential OrbMol chose. The DFT code's cutoffs are the middle of a smooth edge, and its single points have its search for lower electronic states. The slab's runs have no spin, though r²SCAN+rVV10 would lower the clean one's free energy at this smearing by 0.04 eV by making it magnetic, which is probably an artefact.", "slab": "The slab was cut from the bulk crystal, with 4 atomic layers. The lowest 2 are held at the bulk's places. The best arrangements from annealing with the learned potential PET-MAD-S were at most 0.01 eV lower in DFT. Its cell has 64 Mo and 32 N, and one adsorbate on one side, which is 0.69 per nm².", "search": "The learned potential PET-MAD with D3 and another learned potential proposed poses from 240 starts and 48 further moves. DFT took a few steps in 8 trials, and went on to relax 4. The search was for the whole molecule, and didn't look for its reactions, whose products may lie much lower. Starts were put in contact, so a barrier may lie between the gas and a structure here.", "known_errors": "Against 5 measured energies of small molecules on RuO₂, IrO₂ and TiN, r²SCAN+rVV10 failed our check. It missed them by 0.47 eV on average (41% of their mean), mostly binding too strongly. The other methods' errors in the energies were 31% in rev-vdW-DF2, 17% in vdW-DF2 and 36% in RPBE. None of those adsorbates had Ga. Against the RPA on its own structures, on Cu, Ru, Mo and TiN, r²SCAN+rVV10 bound molecules more strongly by 0.42 eV on average (44%, in 38 cases), and atoms and radicals by 0.45 eV (12%, in 17). rev-vdW-DF2 did so by 21% and 13%. In 70 random cases, two searches that were at least as thorough as this one differed by over 0.05 eV in five (by up to 1.2 eV, or about 50%), and in a sixth only one of them found a minimum with the molecule whole. So a lower structure is missed in a few per cent or more. In 25 cases, 1.3 to 2 times the area moved the energy by 0.02 eV on average (1%), and 0.19 at most. On ten metallic faces two more held layers moved CO's and O's energies by 0.06 eV on average (2%), and by 0.13 at most.", "notes": ["The energies here count from a higher, metastable form."], "adsorption_energy_eV": {"r²SCAN+rVV10": -2.41, "rev-vdW-DF2": -2.05, "vdW-DF2": null}, "why_null": {"vdW-DF2": "It didn't keep this form in that functional. It is split into CH3Ga (bonded to the surface's Mo) and 2 × CH3 (bonded to the surface's Mo). Within the adsorbate 2 Ga–C bonds opened."}, "agreement": "The 2 functionals agree on the sign. They span 0.36 eV, or 15% of r²SCAN+rVV10's value.", "log10_of_the_desorption_rate_per_s": {"about": "Only an estimate, which takes the binding energy for the barrier. Its prefactor of 1e16 per second is assumed, and could be off by two or three powers of ten. Each 0.1 eV of error in the energy is about another, and r²SCAN+rVV10 mostly binds too strongly, so the true rate is probably higher, and may lie outside the range. A reaction may come first.", "150 °C": {"r²SCAN+rVV10": -13, "range_over_the_functionals": [-13, -8]}, "300 °C": {"r²SCAN+rVV10": -5, "range_over_the_functionals": [-5, -2]}}, "in_r²SCAN+rVV10": {"geometry": {"about": "A bond here is a distance within 0.4 Å of the sum of two covalent radii, or 0.3 Å with H.", "binding": "Its Ga is bonded to 3 Mo of the surface; 3 of its C are each bonded to 1 Mo of the surface.", "bonds_to_the_surface": {"adsorbate Ga (which had bonds to 3 C) to surface Mo (which had 2 N among its neighbours)": {"ang": [2.62], "bond_index_ICOBI": [0.28]}, "adsorbate Ga (which had bonds to 3 C) to surface Mo (which had 3 N among its neighbours)": {"ang": [2.76, 2.76], "bond_index_ICOBI": [0.23, 0.23]}, "adsorbate C (which had bonds to 1 Ga and 3 H) to surface Mo (which had 2 N among its neighbours)": {"ang": [2.45], "bond_index_ICOBI": [0.29]}, "adsorbate C (which had bonds to 1 Ga and 3 H) to surface Mo (which had 3 N among its neighbours)": {"ang": [2.67, 2.67], "bond_index_ICOBI": [0.14, 0.14]}}, "height_of_its_lowest_Ga_over_the_outermost_Mo_and_N_ang": 1.72, "its_most_changed_bonds_free_and_adsorbed_ang": {"Ga–C": [[1.96, 2.127], [1.96, 2.018], [1.96, 2.018]], "C–H": [[1.09, 1.114], [1.093, 1.114], [1.093, 1.105], [1.094, 1.091]]}, "angles_free_and_adsorbed_deg": {"at its bonded Ga": [[119.9, 120.0, 120.1], [102.8, 103.4, 115.9]]}, "largest_move_in_the_slab_but_for_H_ang": {"Mo": 0.1}, "shortest_distance_to_its_periodic_images_ang": 7.54}, "parts_of_the_energy_eV": {"straining_the_slab": 0.28, "straining_the_adsorbate": 1.21, "joining_the_two_in_those_shapes": -3.9}, "rVV10's_term_within_the_whole_eV": -0.63, "bader_charges_e": {"net_on_the_adsorbate's_atoms": -0.49, "at_its_closest_bonds_before_and_after": {"adsorbate Ga (which had bonds to 3 C)": [1.31, 0.9], "surface Mo (which had 2 N among its neighbours)": [0.62, 0.76], "adsorbate C (which had bonds to 1 Ga and 3 H)": [-0.41, -0.48], "surface Mo (which had 3 N among its neighbours)": [0.94, 0.96]}}, "dipole_of_the_free_adsorbate_debye": 0.0, "work_function_clean_and_covered_eV": [3.79, 3.53], "d_band_centre_of_the_clean_site_from_the_fermi_level_eV": {"Mo": -0.34}, "other_relaxed_structures": [{"binding": "Its Ga is bonded to 1 N of the surface; 1 of its C is bonded to 1 Mo of the surface.", "closest_bonds": ["adsorbate Ga (which had bonds to 3 C) to surface N (which had bonds to 5 Mo), 2.05 Å", "adsorbate C (which had bonds to 1 Ga and 3 H) to surface Mo (which had 2 N among its neighbours), 2.65 Å"], "energy_from_the_same_zero_eV": -1.53}], "structure": {"about": "In Å, from the slab's nearest atom, with z along the outward normal.", "cell_ang": [[12.014, 0.0, 0.0], [0.0, 12.014, 0.0], [0.0, 0.0, 27.0]], "adsorbate": ["Ga -1.17 1.73 1.81", "C -2.87 2.45 2.63", "H -3.52 3.18 2.11", "H -2.53 3.01 3.51", "H -3.52 1.64 2.93", "C -0.45 0.03 2.63", "H 0.10 0.36 3.51", "H 0.28 -0.62 2.11", "H -1.27 -0.63 2.93", "C 0.28 3.19 2.35", "H 0.99 3.86 1.83", "H -0.35 3.85 2.95", "H 0.91 2.56 2.99"], "nearest_atoms_of_the_slab": ["Mo 0.00 0.00 0.00", "Mo -2.90 2.90 0.00", "Mo 0.11 3.01 -0.09", "N -1.45 -1.58 0.19", "N -4.47 1.45 0.18", "N 1.64 1.47 0.17", "N -1.43 4.54 0.18", "Mo 3.16 3.00 -0.06", "Mo 0.11 6.06 -0.06", "Mo -2.95 -0.05 -0.15", "Mo 0.08 -3.03 -0.15", "Mo -5.92 2.98 -0.15", "Mo 3.10 5.99 -0.15", "Mo -1.42 1.47 -1.82", "Mo -2.91 5.99 -0.15", "Mo 3.10 -0.01 -0.15", "Mo 1.62 4.52 -1.82"]}}, "as_the_other_functionals_relaxed_it": {"rev-vdW-DF2": {"lattice_longer_by_percent": 0.3, "bond_from_its_Ga_to_Mo_ang": 2.63}}, "orbital_levels_from_the_vacuum_eV": {"about": "An empty level within 1.2 eV of the vacuum is left out.", "r²SCAN+rVV10": {"free_adsorbate": {"highest_filled": -6.41}}}, "runs_below": "They are those on the slab with its adsorbate, and any that ran out of memory. The references' had like inputs, and are left out with their warnings. The first steps were stopped after six on purpose, which the DFT code can call a failure.", "run_times": ["relaxations with a learned potential, and not DFT (109 atoms): 30 s on one shared H100.", "search for poses with the learned potential PET-MAD-S 1.6.0 and D3 (109 atoms): 646 s on 16 vCPUs (Intel Xeon).", "r²SCAN+rVV10 first steps from several poses in the DFT code, 2 runs (109 atoms): 1,063 to 1,102 s each on 8 vCPUs (AMD EPYC).", "r²SCAN+rVV10 relaxation, 4 runs (109 atoms): 258 to 1,244 s each on 8 vCPUs (AMD EPYC, Intel Xeon).", "r²SCAN+rVV10 single point, 2 runs (109 atoms): 680 to 1,071 s each on 16 vCPUs (Intel Xeon).", "rev-vdW-DF2 relaxation (109 atoms): 704 s on 8 vCPUs (Intel Xeon).", "rev-vdW-DF2 single point (109 atoms): 255 s on 16 vCPUs (Intel Xeon).", "vdW-DF2 relaxation (109 atoms): 2,728 s on 8 vCPUs (Intel Xeon).", "vdW-DF2 single point (109 atoms): 103 s on 16 vCPUs (AMD EPYC)."]}